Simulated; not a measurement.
{"reaction": "[Bi(NH₃)₃(H₂O)₅]³⁺ + NH₃ ⇌ [Bi(NH₃)₄(H₂O)₄]³⁺ + H₂O", "what": "Binding of NH₃, to give Bi(III) with 4 × ammonia, at a net charge of +3", "ligand": {"name": "ammonia", "as_a_neutral_molecule": "NH₃", "SMILES_without_its_movable_protons,_and_with_its_donors_numbered": "[NH3:1]"}, "about": "An equilibrium in water at 25 °C and infinite dilution, of the sort that decides what wet etches, cleans and polishes dissolve and keep in solution. A complex here has one central atom, and is given in its lowest form found, with whatever number of bound waters that has. Ions and ligands are crossed to fill series, so many of these species would really precipitate, polymerise or react further, or form too slowly to be seen, and none of that is considered.", "series": ["Binding of NH₃, to give M(III) with 4 × ammonia, at a net charge of +3", "Binding of L, with a charge of 0, to give Bi(III) with 4 × L, at a net charge of +3", "Binding of NH₃, to give Bi(III) with n × ammonia, at a net charge of +3"], "method": {"solvent": "There are two models of the water, both inside a continuum. The fuller one gives each solute 12 explicit outer waters, beyond any that are bound to its centre. The other has no outer waters. The continuum has no hydrogen bonds, and hydrates small or highly charged ions too weakly, so without outer waters a reaction that neutralises charge is often too favourable by many powers of ten.", "structures": "The learned potential OrbMol-v2, with a cheap continuum and corrections from DFT, searched the number of bound waters, the donors, the protons' places, the shape and the conformation. The lowest forms were then relaxed in B3LYP-D4 by PySCF, in C-PCM water with SMD's radii, with def2-SVP on H to F, def2-TZVP on heavier atoms (less the main groups' f functions), and diffuse functions on N, chalcogens and halogens. They were ranked by their free energy in ωB97M-V, the main method, less 8 kJ/mol for each bound water, which is our estimate of its gain from outer waters. The lowest was given outer waters, as were any close second and any likely form with one or two more bound waters, which may last only among outer ones. The lowest of those was then taken, by that method and the potential's vibrations, or by DFT's own where those were in doubt. It's used in every method. The model with no outer waters uses the form from which that cluster was begun, which needn't be its own lowest. Except under its clusters, a species is described below as it is with no outer waters.", "outer_waters": "The learned potential searched about 250 arrangements of the outer waters on that form, and B3LYP-D4 relaxed the whole of the likeliest cluster in which the solute keeps its protons and ligands. Its vibrations are from one-sided differences of DFT's forces, less the potential's estimate of their anharmonic error. A solute X has the chemical potential of X(H₂O)₁₂, less that of (H₂O)₁₂ at a twelfth of the liquid's concentration. One minimum so stands for the liquid's many arrangements. Bound waters may come off as it relaxes, which leaves more than 12 outer ones, and those further ones are subtracted at water's own chemical potential. The solute's conformation isn't searched again among the waters, so it may keep an inner hydrogen bond that they would really open. A free ligand, or an ion with only water's ligands, usually has the mean of two or three independent searches. Any CCSD(T) value with outer waters is ωB97M-V's, plus what CCSD(T) changes in the reaction without them, in which each proton is for this counted as H₃O⁺ less H₂O. There is none if a species has another form among the waters.", "free_energies": "All methods share the terms for nuclear motion: a rigid rotor with B3LYP-D4's unscaled harmonic vibrations, from differences of its forces, with Grimme's free-rotor entropy for modes under about 100 cm⁻¹. Small imaginary wavenumbers, which waters' nearly free turns often give, count as real. The terms include the spin's multiplicity and the symmetry number, which for a complex and its clusters is that of its donors on the nearest ideal polyhedron, halved if it's chiral and its ligand isn't. A linear complex has the whole molecule's, if that is larger. Other forms, conformers and orbital degeneracy aren't counted. Solutes are at 1 mol/L, and water is the pure liquid.", "energies": "Final energies are single points by PySCF, in the def2-TZVPD basis with density fitting, in SMD's continuum of water at 25 °C, with SMD18's radii for Br and I and at least 2 Å for each metal. Elements past Kr have def2's scalar-relativistic core potentials, and there is no other relativity, no spin–orbit coupling and no counterpoise correction. The second continuum is C-PCM, with 1.2 times the van der Waals radii (1.32 Å for H, and at least 2.4 Å for metals) and no surface tensions. The values in a vacuum are on the same structures. There most ions with two or more negative charges don't bind their last electrons, which only the basis holds in. CCSD(T) is a composite estimate of its basis limit in a vacuum, with ωB97M-V's solvation energy added: Hartree–Fock in quadruple zeta, MP2's correlation extrapolated from triple and quadruple zeta (both by PySCF), and Psi4's DLPNO-CCSD(T) less its local MP2 in triple zeta, with its normal cut-offs, but for a tight one on pairs and looser ones on triples. The bases are jun-cc-pV(n+d)Z for H, B to F and Al to Cl, cc-pwCVnZ for the d block, and aug-cc-pwCVnZ less its highest diffuse shell for the heavier p block, with core potentials from Cu on. The d block's outer cores and the heavier p block's d shells are correlated, and other cores are frozen. On 14 small reactions of ours, the local approximation was 0.014 eV (0.6% of their mean size) from canonical CCSD(T) on average, and at most 0.04 eV (3%), and bound every complex a little too weakly.", "water": "With outer waters, a water molecule's chemical potential is the step from (H₂O)₁₂ to (H₂O)₁₃, by the means of about 16 searches of each. Without them, it's that of one molecule in the continuum, at 55.34 mol/L.", "properties": "Charges, spins and Wiberg's bond orders are of ωB97M-V's orbitals in SMD, in intrinsic atomic orbitals that are built on the free atoms' Hartree–Fock orbitals. The frontier levels are that calculation's too, where the lowest empty one is often a diffuse state, and the dipole is about the centre of mass.", "tests": "Of 464 species that were searched again with twice the starts, 13 came out over 14 kJ/mol lower with outer waters, which is 2.5 powers of ten in a constant, and 13 as much higher. The largest fall was 25 kJ/mol. Of 925 searches of outer waters on ions that had several, 1 ended over 25 kJ/mol above their middle one, or the lower of two. Such a stray is left out, but wouldn't be noticed in a complex with a ligand, which nearly always has only one. In 189 reactions with no outer waters, ωB97M-V/def2-QZVPPD was 2.9 kJ/mol from the main method on average (4.2% of their free energies' mean size). In 189 reactions with no outer waters, ωB97M-V by Psi4 was 0.9 kJ/mol from the main method on average (1.3% of their free energies' mean size).", "runs": "The runs below include those on rival forms, whose warnings needn't apply to the forms that are used."}, "results": [{"model": "with 12 outer waters", "equation": "[Bi(NH₃)₃(H₂O)₅]³⁺ + NH₃ ⇌ [Bi(NH₃)₄(H₂O)₄]³⁺ + H₂O", "known_error": "Against 553 binding constants that were measured, or follow from measured constants, ωB97M-V's values with 12 outer waters were 2.5 powers of ten off on average (50% of their mean size), with a mean error of +1.8. The other methods' average misses were: PBE0-D3(BJ) 3.3, r²SCAN-D4 2.9, CCSD(T) 2.5 (on 131). Between like-charged cases that differ only in the ion or the ligand, the 2741 changes were off by 67% of their measured mean size, and 92% of the 1754 of a power of ten or more had the right sign. Within one oxidation state, the 2708 changes were off by 67% of their measured mean size, and 92% of the 1736 of a power of ten or more had the right sign. The check of ωB97M-V, whose marks were 2 powers of ten, 50% and 85%, was missed. For the 270 with a ligand that we class, like this one, as binding by one donor, the mean error was +0.3, with a standard deviation of 1.9. For the 3 with this ion, the mean error was +3.4. For the 23 with this ligand, the mean error was +1.3, with a standard deviation of 1.1. Too few have this case's charges to give an error for those.", "scatter": "Independent searches of one solute's outer waters scatter by about 6 kJ/mol, which here is a standard deviation of about 1.5 in the value.", "log₁₀ K of binding": {"ωB97M-V": 4.7, "PBE0-D3(BJ)": 5.7, "r²SCAN-D4": 4.5, "CCSD(T)": 4.8}, "agreement": "The 4 methods agree in sign, and span 1.2, or 26% of ωB97M-V's value. They share the structures and the model of the water, whose errors aren't in that spread."}, {"model": "with no outer waters", "equation": "[Bi(NH₃)₃(H₂O)₅]³⁺ + NH₃ ⇌ [Bi(NH₃)₄(H₂O)₄]³⁺ + H₂O", "known_error": "Against 553 binding constants that were measured, or follow from measured constants, ωB97M-V's values with no outer waters were 9.3 powers of ten off on average (185% of their mean size), with a mean error of +9.3. The other methods' average misses were: PBE0-D3(BJ) 10.0, r²SCAN-D4 10.1, LC-ωPBE-D3(BJ) 10.4, CCSD(T) 9.1 (on 188). Between like-charged cases that differ only in the ion or the ligand, the 2741 changes were off by 121% of their measured mean size, and 93% of the 1754 of a power of ten or more had the right sign. Within one oxidation state, the 2708 changes were off by 120% of their measured mean size, and 93% of the 1736 of a power of ten or more had the right sign. The check of ωB97M-V, whose marks were 2 powers of ten, 50% and 85%, was missed. For the 270 with a ligand that we class, like this one, as binding by one donor, the mean error was +6.9, with a standard deviation of 5.1. For the 3 with this ion, the mean error was +9.9. For the 23 with this ligand, the mean error was +3.0, with a standard deviation of 1.5. Too few have this case's charges to give an error for those.", "log₁₀ K of binding": {"ωB97M-V": 3.5, "PBE0-D3(BJ)": 4.6, "r²SCAN-D4": 4.0, "LC-ωPBE-D3(BJ)": 4.3, "CCSD(T)": 3.6}, "agreement": "The 5 methods agree in sign, and span 1.1, or 31% of ωB97M-V's value. They share the structures and the model of the water, whose errors aren't in that spread.", "in_another_continuum": {"ωB97M-V in C-PCM": 4.7}}], "free_energy's_parts_kJ_per_mol": {"ωB97M-V energy in a vacuum": -75.9, "ωB97M-V SMD solvation": 49.7, "B3LYP-D4 nuclear motion, with spin and symmetry": 6.3, "total with no outer waters": -19.9, "ωB97M-V change to the model with outer waters": -6.9, "total with 12 outer waters": -26.9}, "species": [{"species": "[Bi(NH₃)₃(H₂O)₅]³⁺", "spin": "singlet", "coordination_number": 8, "shape": "distorted dodecahedral", "bonds_to_the_centre": [{"donor": "NH₃", "B3LYP-D4_lengths_Å": [2.422, 2.427, 2.438], "ωB97M-V_bond_orders": [0.44, 0.44, 0.42]}, {"donor": "H₂O", "B3LYP-D4_lengths_Å": [2.627, 2.636, 2.653, 2.712, 2.852], "ωB97M-V_bond_orders": [0.17, 0.17, 0.17, 0.14, 0.1]}], "ωB97M-V_charges_e": {"Bi": 1.71, "NH₃, on average": 0.27, "H₂O, on average": 0.09}, "most_positive_proton": {"on": "O", "ωB97M-V_charge_e": 0.427, "B3LYP-D4_bond_length_Å": 0.971}, "ωB97M-V_levels_eV": {"highest filled": -10.824, "lowest empty": 0.431}, "ωB97M-V_dipole_D": 10.86, "ωB97M-V_SMD_solvation_energy_kJ_per_mol": -1780.3, "CCSD_T1_diagnostic": 0.0108, "B3LYP-D4_zero_point_energy_kJ_per_mol": 615.0, "symmetry_number": 0.5, "searched": {"relaxations by the learned potential": 352, "constitutions ranked by DFT": 24, "forms that DFT began to relax": 13}, "other_forms": [{"form": "[Bi(NH₃)₃(H₂O)₃]³⁺", "spin": "singlet", "shape": "octahedral", "donors": {"NH₃": 3, "H₂O": 3}, "free_energy_above_it_with_no_outer_waters_kJ_per_mol": {"ωB97M-V": -7.2, "PBE0-D3(BJ)": -9.4, "r²SCAN-D4": -3.0, "LC-ωPBE-D3(BJ)": -14.2}}, {"form": "[Bi(NH₃)₃(H₂O)₂]³⁺", "spin": "singlet", "shape": "square pyramidal", "donors": {"NH₃": 3, "H₂O": 2}, "free_energy_above_it_with_no_outer_waters_kJ_per_mol": {"ωB97M-V": -4.0, "PBE0-D3(BJ)": -5.7, "r²SCAN-D4": 2.6, "LC-ωPBE-D3(BJ)": -13.3}}], "forms_compared_with_outer_waters": {"about": "Each is from its own search, and as DFT left it. Their free energies are by ωB97M-V and B3LYP-D4's vibrations, since the learned potential's were in doubt here.", "forms": [{"form": "[Bi(NH₃)₃(H₂O)₅]³⁺", "spin": "singlet", "shape": "dodecahedral", "donors": {"NH₃": 3, "H₂O": 5}, "free_energy_kJ_per_mol": 0}, {"form": "[Bi(NH₃)₃(H₂O)₃]³⁺", "spin": "singlet", "shape": "octahedral", "donors": {"NH₃": 3, "H₂O": 3}, "free_energy_kJ_per_mol": 7}]}, "its_clusters_with_outer_waters": [{"hydrogen_bonds_given_to_the_outer_waters": 15, "hydrogen_bonds_taken_from_them": 5, "ωB97M-V_charge_on_them_e": 0.45, "B3LYP-D4_bonds_to_the_centre_Å": {"NH₃": [2.4, 2.433, 2.455], "H₂O": [2.619, 2.639, 2.721, 2.79, 2.862]}, "ωB97M-V_chemical_potential_less_that_with_no_outer_waters_kJ_per_mol": -6.5}]}, {"species": "NH₃", "spin": "singlet", "most_positive_proton": {"on": "N", "ωB97M-V_charge_e": 0.304, "B3LYP-D4_bond_length_Å": 1.023}, "ωB97M-V_most_negative_donor's_charge_e": -0.91, "ωB97M-V_levels_eV": {"highest filled": -10.225, "lowest empty": 1.528}, "ωB97M-V_dipole_D": 2.06, "ωB97M-V_SMD_solvation_energy_kJ_per_mol": -13.8, "CCSD_T1_diagnostic": 0.0081, "B3LYP-D4_zero_point_energy_kJ_per_mol": 88.7, "symmetry_number": 3, "searched": {"relaxations by the learned potential": 88, "constitutions ranked by DFT": 1, "forms that DFT began to relax": 1}, "its_clusters_with_outer_waters": [{"hydrogen_bonds_given_to_the_outer_waters": 0, "hydrogen_bonds_taken_from_them": 1, "ωB97M-V_charge_on_them_e": -0.11, "ωB97M-V_chemical_potential_less_that_with_no_outer_waters_kJ_per_mol": 13.4}, {"hydrogen_bonds_given_to_the_outer_waters": 0, "hydrogen_bonds_taken_from_them": 1, "ωB97M-V_charge_on_them_e": -0.12, "ωB97M-V_chemical_potential_less_that_with_no_outer_waters_kJ_per_mol": 7.4}, {"hydrogen_bonds_given_to_the_outer_waters": 1, "hydrogen_bonds_taken_from_them": 1, "ωB97M-V_charge_on_them_e": -0.1, "ωB97M-V_chemical_potential_less_that_with_no_outer_waters_kJ_per_mol": 12.0}]}, {"species": "[Bi(NH₃)₄(H₂O)₄]³⁺", "spin": "singlet", "coordination_number": 8, "shape": "distorted dodecahedral", "bonds_to_the_centre": [{"donor": "NH₃", "B3LYP-D4_lengths_Å": [2.407, 2.429, 2.524, 2.524], "ωB97M-V_bond_orders": [0.46, 0.43, 0.35, 0.35]}, {"donor": "H₂O", "B3LYP-D4_lengths_Å": [2.637, 2.718, 2.778, 2.973], "ωB97M-V_bond_orders": [0.17, 0.14, 0.12, 0.07]}], "ωB97M-V_charges_e": {"Bi": 1.67, "NH₃, on average": 0.25, "H₂O, on average": 0.08}, "most_positive_proton": {"on": "O", "ωB97M-V_charge_e": 0.429, "B3LYP-D4_bond_length_Å": 0.972}, "ωB97M-V_levels_eV": {"highest filled": -10.365, "lowest empty": 0.426}, "ωB97M-V_dipole_D": 6.47, "ωB97M-V_SMD_solvation_energy_kJ_per_mol": -1713.7, "CCSD_T1_diagnostic": 0.0107, "B3LYP-D4_zero_point_energy_kJ_per_mol": 646.9, "symmetry_number": 0.5, "searched": {"relaxations by the learned potential": 440, "constitutions ranked by DFT": 21, "forms that DFT began to relax": 13}, "other_forms": [{"form": "[Bi(NH₃)₄(H₂O)₃]³⁺", "spin": "singlet", "shape": "pentagonal bipyramidal", "donors": {"NH₃": 4, "H₂O": 3}, "free_energy_above_it_with_no_outer_waters_kJ_per_mol": {"ωB97M-V": -3.0, "PBE0-D3(BJ)": -3.5, "r²SCAN-D4": -0.3, "LC-ωPBE-D3(BJ)": -6.3}}, {"form": "[Bi(NH₃)₄(H₂O)]³⁺", "spin": "singlet", "shape": "square pyramidal", "donors": {"NH₃": 4, "H₂O": 1}, "free_energy_above_it_with_no_outer_waters_kJ_per_mol": {"ωB97M-V": -4.3, "PBE0-D3(BJ)": -6.2, "r²SCAN-D4": 0.9, "LC-ωPBE-D3(BJ)": -13.1}}, {"form": "[Bi(NH₃)₄]³⁺", "spin": "singlet", "shape": "seesaw", "donors": {"NH₃": 4}, "free_energy_above_it_with_no_outer_waters_kJ_per_mol": {"ωB97M-V": 5.5, "PBE0-D3(BJ)": 4.2, "r²SCAN-D4": 13.6, "LC-ωPBE-D3(BJ)": -5.4}}], "B3LYP-D4_harmonic_wavenumbers_cm⁻¹": "36i 27i 27 36 47 54 62 66 80 88 90 98 103 109 111 137 147 153 162 166 184 199 201 207 214 230 246 302 326 345 354 374 379 409 432 482 522 524 543 558 602 611 630 662 674 1170 1172 1216 1234 1556 1572 1572 1573 1575 1576 1577 1577 1578 1580 1583 1592 3439 3443 3445 3446 3556 3559 3560 3564 3565 3565 3570 3571 3609 3732 3745 3765 3816 3821 3822 3848", "B3LYP-D4_atoms_Å": "Bi 0.000 0.000 0.000; N -1.175 2.043 0.903; H -0.595 2.571 1.561; H -2.019 1.751 1.403; H -1.467 2.689 0.164; N -0.410 0.743 -2.253; H -1.112 0.138 -2.689; H 0.433 0.716 -2.835; H -0.771 1.702 -2.274; N 2.046 -1.172 -0.902; H 2.896 -0.909 -0.395; H 2.211 -0.985 -1.895; H 1.930 -2.183 -0.798; N 1.623 1.789 -0.259; H 2.171 1.879 0.602; H 1.186 2.697 -0.440; H 2.284 1.617 -1.022; O -1.886 -1.089 2.025; O -0.804 -2.324 -1.157; O -2.715 -0.319 -0.496; O 1.431 0.027 2.215; H -1.980 -0.628 2.873; H -0.408 -2.552 -2.013; H 1.379 -0.843 2.643; H -2.865 -0.584 0.433; H -1.797 -2.026 2.258; H -3.262 0.469 -0.636; H -1.728 -2.096 -1.357; H 1.052 0.643 2.864", "forms_compared_with_outer_waters": {"about": "Each is from its own search, and as DFT left it. Their free energies are by ωB97M-V and the learned potential's vibrations, and are unsure by about 10 kJ/mol. ", "forms": [{"form": "[Bi(NH₃)₄(H₂O)₄]³⁺", "spin": "singlet", "shape": "dodecahedral", "donors": {"NH₃": 4, "H₂O": 4}, "free_energy_kJ_per_mol": 0}, {"form": "[Bi(NH₃)₄(H₂O)₂]³⁺", "spin": "singlet", "shape": "octahedral", "donors": {"NH₃": 4, "H₂O": 2}, "free_energy_kJ_per_mol": 16}]}, "its_clusters_with_outer_waters": [{"hydrogen_bonds_given_to_the_outer_waters": 13, "hydrogen_bonds_taken_from_them": 3, "ωB97M-V_charge_on_them_e": 0.43, "B3LYP-D4_bonds_to_the_centre_Å": {"NH₃": [2.39, 2.393, 2.485, 2.535], "H₂O": [2.692, 2.862, 2.891, 2.908]}, "ωB97M-V_chemical_potential_less_that_with_no_outer_waters_kJ_per_mol": -11.5}], "the_first_cluster's_B3LYP-D4_atoms_Å": "Bi 0.000 0.000 0.000; N -1.369 2.066 0.183; H -1.239 2.441 1.130; H -2.360 1.849 0.067; H -1.137 2.799 -0.492; N -0.167 0.554 -2.322; H 0.041 -0.279 -2.888; H 0.477 1.309 -2.586; H -1.117 0.871 -2.542; N 2.113 -1.033 -0.947; H 2.928 -0.836 -0.356; H 2.338 -0.724 -1.896; H 1.994 -2.048 -0.982; N 1.559 1.808 0.116; H 2.526 1.479 0.164; H 1.388 2.354 0.964; H 1.466 2.438 -0.698; O -1.657 -0.070 2.369; O -0.615 -2.611 -1.122; O -2.590 -0.788 -0.930; O 1.527 -0.365 2.187; H -1.357 0.760 2.809; H -0.228 -2.552 -2.025; H 1.036 -1.065 2.681; H -3.212 -0.670 -0.176; H -1.217 -0.824 2.818; H -2.856 -0.114 -1.590; H -1.500 -2.191 -1.181; H 1.555 0.424 2.782; O 4.082 -0.164 1.291; H 4.739 -0.771 1.662; H 3.223 -0.399 1.718; O -1.656 3.803 -2.580; H -2.206 2.988 -2.651; H -1.930 4.366 -3.319; O 1.028 3.296 -2.348; H 0.082 3.557 -2.473; H 1.553 3.982 -2.786; O -4.803 1.941 -0.394; H -4.596 1.252 0.282; H -4.710 2.790 0.064; O -0.159 -2.245 3.204; H -0.107 -2.719 4.047; H -0.094 -2.931 2.487; O 1.849 1.954 3.613; H 2.080 1.885 4.552; H 2.684 2.229 3.148; O 4.161 2.419 2.272; H 4.228 1.521 1.863; H 4.092 3.034 1.526; O -4.088 -0.136 1.277; H -3.254 -0.122 1.819; H -4.720 -0.697 1.750; O 0.472 -2.116 -3.614; H 0.017 -2.467 -4.396; H 1.405 -2.355 -3.739; O -0.800 2.419 3.129; H 0.164 2.361 3.327; H -1.192 2.907 3.868; O -3.179 1.466 -2.514; H -3.720 1.326 -3.306; H -3.817 1.708 -1.791; O 0.066 -3.975 1.137; H 0.979 -4.283 1.039; H -0.144 -3.512 0.290"}], "run_times": ["a search by a learned potential (OrbMol-v2, with a cheap continuum), with single points by B3LYP-D4 in C-PCM water in PySCF, 3 runs (3 to 31 atoms): 18 to 616 s each on 8 vCPUs (AMD EPYC, Intel Xeon).", "relaxation of the likeliest forms by B3LYP-D4 in C-PCM water, in PySCF, 4 runs (25 to 32 atoms): 187 to 1,192 s each on 8 vCPUs (AMD EPYC, Intel Xeon).", "a search by a learned potential (OrbMol-v2, with a cheap continuum), with single points and forces by B3LYP-D4 in C-PCM water in PySCF (31 atoms): 616 s on 8 vCPUs (AMD EPYC).", "relaxation of the likeliest forms by B3LYP-D4 in C-PCM water, in PySCF, 2 runs (3 to 4 atoms): 17 to 23 s each on 4 vCPUs (AMD EPYC).", "vibrations by B3LYP-D4 in C-PCM water, in PySCF, 2 runs (3 to 4 atoms): 5 to 7 s each on 4 vCPUs (AMD EPYC).", "def2-TZVPD single points in PySCF, in four functionals in SMD water, and in ωB97M-V also in C-PCM and a vacuum, 10 runs (3 to 29 atoms): 11 to 967 s each on 4 vCPUs (AMD EPYC, Intel Xeon).", "vibrations by B3LYP-D4 in C-PCM water, in PySCF, 7 runs (17 to 29 atoms): 184 to 1,053 s each on 16 vCPUs (AMD EPYC).", "a search of outer waters by a learned potential (OrbMol-v2, with a cheap continuum), 7 runs (40 to 65 atoms): 514 to 1,858 s each on 32 vCPUs (AMD EPYC).", "relaxation with outer waters by B3LYP-D4 in C-PCM water, in PySCF, 7 runs (40 to 65 atoms): 252 to 1,258 s each on 16 vCPUs (AMD EPYC, Intel Xeon).", "def2-TZVPD single points in PySCF, in three functionals in SMD water, 3 runs (62 to 65 atoms): 826 to 1,170 s each on 32 vCPUs (AMD EPYC, Intel Xeon).", "def2-TZVPD single points in PySCF, in three functionals in SMD water (58 atoms): 1,150 s on 16 vCPUs (AMD EPYC).", "vibrations with outer waters by B3LYP-D4 in C-PCM water, in PySCF, 11 runs (40 to 65 atoms): 763 to 4,049 s each on 32 vCPUs (AMD EPYC, Intel Xeon).", "def2-TZVPD single points in PySCF, in three functionals in SMD water, 3 runs (40 atoms): 663 to 699 s each on 8 vCPUs (AMD EPYC).", "a search by a learned potential (OrbMol-v2, with a cheap continuum), with single points by B3LYP-D4 in C-PCM water in PySCF (32 atoms): 532 s on 16 vCPUs (AMD EPYC).", "a search by a learned potential (OrbMol-v2, with a cheap continuum), with single points and forces by B3LYP-D4 in C-PCM water in PySCF (32 atoms): 503 s on 16 vCPUs (AMD EPYC)."]}